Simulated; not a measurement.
{"formula": "Na2Te", "space_group": "Fm-3m", "property": "the cohesive energy", "method": {"name": "diffusion Monte Carlo on cohesion, starting from the crystal as relaxed in r²SCAN+rVV10", "program": "QMCPACK 4.4.0; Quantum ESPRESSO 7.5", "as_run": ["QMCPACK calculated the energy by diffusion Monte Carlo, with the nodes of LDA's orbitals, for the structure that r²SCAN+rVV10 relaxed, and moved no atom."], "by_quantity": ["cohesive energy: diffusion Monte Carlo"], "in_general": "Fixed-node diffusion Monte Carlo on LDA's orbitals with ccECP pseudopotentials, extrapolated from two supercells and two time steps, without vibrations or spin–orbit coupling. In our tests this set-up missed twelve simple crystals' measurements without zero-point energy (Goldzak et al., 2022) by 0.05 eV per atom on average and 0.12 at most. r²SCAN's average was 0.06. This set-up missed some compounds of Ti or later groups' metals by up to 0.8. Quantum ESPRESSO gives the crystal's orbitals and size corrections, and QMCPACK its energy. The free atoms are QMCPACK's on PySCF's orbitals, or PySCF's alone for H, Li, Be, Na and Mg. Our own scripts extrapolate the energies.", "caveats": ["Spin–orbit coupling, which is left out, lowers the free atoms by about 0.09 eV per atom, by measured or calculated levels, so the cohesive energy of Na₂Te is too high by up to about that much, here and in a functional alike.", "The error is that of the walks' statistics and of the extrapolation from two supercells to an endless crystal, with an allowance for the fixed nodes and the pseudopotentials. That allowance, 0.06 eV per atom, mostly cancels between two forms of one formula. But a run scatters by about 0.02, or about its statistical error where that is larger, and such scatter doesn't cancel."]}, "notes": ["QMCPACK calculated the energy by diffusion Monte Carlo, with the nodes of LDA's orbitals, for the structure that r²SCAN+rVV10 relaxed, and moved no atom.", "The error is that of the walks' statistics and of the extrapolation from two supercells to an endless crystal, with an allowance for the fixed nodes and the pseudopotentials. That allowance, 0.06 eV per atom, mostly cancels between two forms of one formula. But a run scatters by about 0.02, or about its statistical error where that is larger, and such scatter doesn't cancel. The statistical error is a chosen aim, which longer walks would lower."], "values": {"cohesive_energy_by_diffusion_Monte_Carlo_in_eV_per_atom": 2.69, "correction_by_diffusion_Monte_Carlo_to_the_cohesive_energy_in_eV_per_atom": 0}, "structure": {"cell": {"a": 7.239}, "sites": [["Na", "8c", 0.25, 0.25, 0.25], ["Te", "4a", 0, 0, 0]], "relaxed_in": "r²SCAN+rVV10", "starting_structure": "a measured one from the Crystallography Open Database"}, "notes_on_the_results": {"notes": ["Cohesive energy by diffusion Monte Carlo: 2.69 ± 0.07 eV per atom, from free atoms with the same pseudopotentials, without zero-point motion.", "r²SCAN+rVV10 itself gives 2.69 eV per atom, so the correction by diffusion Monte Carlo is 0.00 ± 0.07.", "The walks were in supercells of 24 and 90 atoms at a time step of 0.025 Ha⁻¹, and in the smaller at 0.05 too. Their cohesive energies were first corrected in LDA, by +0.003 and −0.003 eV per atom for their k-points, and by −0.143 and −0.038 for their size, after Kwee, Zhang and Krakauer (2008). The extrapolation to an endless crystal then changes the larger's by +0.007, and that to no time step by −0.025. The walks' statistics alone give an error of 0.009. Spin–orbit coupling, which is left out, lowers the free atoms by about 0.09 eV per atom, by measured or calculated levels, so the cohesive energy of Na₂Te is too high by up to about that much, here and in a functional alike."], "on_the_method": {"uncertainty_of_the_calculation": {"cohesive energy": "0.07 eV per atom"}}}, "run_times": {"this_calculation": ["Quantum ESPRESSO, LDA ground states without and with the KZK finite-size correction (3 atoms, 6×6×6 k-mesh, 100 Ry cutoff): 8 s on 16 vCPUs (AMD EPYC)."]}}